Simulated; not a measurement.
{"formula": "AgZn4Al5", "space_group": "C2/m", "property": "electric field gradients and quadrupole couplings", "method": {"name": "r²SCAN", "program": "dft", "known_error": "In our tests on 74 crystals, 83 quadrupole couplings of various elements lay typically 10% from the measured ones, and within 25% four times in five, though small ones can be far off."}, "notes": ["The gradients are for atoms at rest. Vzz is the tensor's principal value of largest size. A coupling is the size of eQVzz/h, for the isotope's tabulated quadrupole moment Q (Stone, IAEA, INDC(NDS)-0833, 2021). A site's number counts its element's sites in the structure's order."], "caution": "Some of these results are doubtful; see the notes after them.", "structure": {"cell": {"a": 8.839, "b": 3.974, "c": 8.886, "beta": 90.31}, "sites": [["Ag", "2a", 0, 0, 0], ["Zn", "4i", 0.1992, 0, 0.5988], ["Zn", "4i", 0.4013, 0, 0.2054], ["Al", "2d", 0, 0.5, 0.5], ["Al", "4i", 0.1031, 0, 0.3019], ["Al", "4i", 0.2969, 0, 0.8975]], "relaxed_in": "r²SCAN", "starting_structure": "a calculated one from the Alexandria database"}, "values": {"sites": {"Ag": {"Vzz_1e21_V_per_m2": -1.27, "asymmetry": 0.64}, "Zn1": {"Vzz_1e21_V_per_m2": -1.0, "asymmetry": 0.21, "isotope": "67Zn", "quadrupole_coupling_size_MHz": 2.95, "highest_NQR_line_MHz": 0.878}, "Zn2": {"Vzz_1e21_V_per_m2": -0.83, "asymmetry": 0.3, "isotope": "67Zn", "quadrupole_coupling_size_MHz": 2.44, "highest_NQR_line_MHz": 0.72}, "Al1": {"Vzz_1e21_V_per_m2": 0.47, "asymmetry": 0.37, "Vzz_axis": "at 59° to its shortest bond (to Zn)", "isotope": "27Al", "quadrupole_coupling_size_MHz": 1.67, "highest_NQR_line_MHz": 0.487}, "Al2": {"Vzz_1e21_V_per_m2": 0.54, "asymmetry": 0.08, "Vzz_axis": "at 44° to its shortest bond (to Zn)", "isotope": "27Al", "quadrupole_coupling_size_MHz": 1.92, "highest_NQR_line_MHz": 0.575}, "Al3": {"Vzz_1e21_V_per_m2": 0.57, "asymmetry": 0.02, "Vzz_axis": "at 34° to its shortest bond (to Zn)", "isotope": "27Al", "quadrupole_coupling_size_MHz": 2.02, "highest_NQR_line_MHz": 0.605}}}, "ground_state": {"method": "r²SCAN", "program": "dft", "energy_above_hull_meV_per_atom": 63, "magnetic_order": "none"}, "notes_on_the_results": {"notes": ["At Al1, a coarser mesh of k-points changes the gradient by 10%.", "By Löwdin's projections, Al1's p orbital along the axis of Vzz holds 1.00 electrons, and the two across it 0.85 each on average; Al2's p orbital along the axis of Vzz holds 1.00 electrons, and the two across it 0.84 each on average; Al3's p orbital along the axis of Vzz holds 0.96 electrons, and the two across it 0.83 each on average. These counts move charge from anions to cations, so they compare only between sites with like neighbours, and to about 0.03 electron. In our tests an imbalance of under 0.2 electron followed the gradient poorly.", "At Ag, Zn1 and Zn2, a coarser mesh of k-points may change the gradient by up to a quarter, or by 0.04 × 10²¹ V/m² where it is small."]}, "run_times": {"this_property": ["r²SCAN single point with electric field gradients, 2 runs (10 atoms): 16 s (1,296 k-points) and 27 s (2,904 k-points) on 16 vCPUs (AMD EPYC).", "r²SCAN single point (10 atoms, 648 k-points): 12 s on 16 vCPUs (AMD EPYC).", "Together these used 15 vCPU-minutes."]}}